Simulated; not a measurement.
{"formula": "Mg2Sn9O13", "space_group": "C2/m", "property": "electric field gradients and quadrupole couplings", "method": {"name": "r²SCAN", "program": "dft", "known_error": "In our tests on 74 crystals, 83 quadrupole couplings of various elements lay typically 10% from the measured ones, and within 25% four times in five, though small ones can be far off."}, "notes": ["The gradients are for atoms at rest. Vzz is the tensor's principal value of largest size. A coupling is the size of eQVzz/h, for the isotope's tabulated quadrupole moment Q (Stone, IAEA, INDC(NDS)-0833, 2021). A site's number counts its element's sites in the structure's order.", "Spin–orbit coupling is left out, which can move the gradients at and beside Sn. In our tests it moved some heavy elements' by next to nothing, and Bi's in Bi₂Se₃ by over half."], "caution": "Some of these results are doubtful; see the notes after them.", "structure": {"cell": {"a": 15.89, "b": 3.153, "c": 16.152, "beta": 116.1}, "sites": [["Mg", "4i", 0.0802, 0, 0.2672], ["Sn", "2a", 0, 0, 0], ["Sn", "4i", 0.1928, 0, 0.5773], ["Sn", "4i", 0.3022, 0, 0.8226], ["Sn", "4i", 0.3599, 0, 0.1112], ["Sn", "4i", 0.4809, 0, 0.3702], ["O", "2d", 0, 0.5, 0.5], ["O", "4i", 0.0702, 0, 0.3879], ["O", "4i", 0.0902, 0, 0.1386], ["O", "4i", 0.1189, 0, 0.6621], ["O", "4i", 0.3223, 0, 0.7048], ["O", "4i", 0.4253, 0, 0.0187], ["O", "4i", 0.4791, 0, 0.2347]], "relaxed_in": "r²SCAN", "starting_structure": "a calculated one from the Alexandria database"}, "values": {"sites": {"Mg": {"Vzz_1e21_V_per_m2": 0.94, "asymmetry": 0.77, "Vzz_axis": "at 66° to its shortest bond (to O)", "isotope": "25Mg", "quadrupole_coupling_size_MHz": 4.52, "highest_NQR_line_MHz": 1.24}, "Sn1": {"Vzz_1e21_V_per_m2": 6.51, "asymmetry": 0.16}, "Sn2": {"Vzz_1e21_V_per_m2": 14.4, "asymmetry": 0.7}, "Sn3": {"Vzz_1e21_V_per_m2": -27.3, "asymmetry": 0.19}, "Sn4": {"Vzz_1e21_V_per_m2": 18.7, "asymmetry": 0.41}, "Sn5": {"Vzz_1e21_V_per_m2": 7.67, "asymmetry": 0.44}, "O1": {"Vzz_1e21_V_per_m2": 11.5, "asymmetry": 0.43, "isotope": "17O", "quadrupole_coupling_size_MHz": 7.15, "highest_NQR_line_MHz": 2.07}, "O2": {"Vzz_1e21_V_per_m2": -6.06, "asymmetry": 0.8, "isotope": "17O", "quadrupole_coupling_size_MHz": 3.75, "highest_NQR_line_MHz": 1.02}, "O3": {"Vzz_1e21_V_per_m2": 4.1, "asymmetry": 0.59, "isotope": "17O", "quadrupole_coupling_size_MHz": 2.54, "highest_NQR_line_MHz": 0.718}, "O4": {"Vzz_1e21_V_per_m2": -6.58, "asymmetry": 0.08, "isotope": "17O", "quadrupole_coupling_size_MHz": 4.07, "highest_NQR_line_MHz": 1.22}, "O5": {"Vzz_1e21_V_per_m2": 3.82, "asymmetry": 0.83, "isotope": "17O", "quadrupole_coupling_size_MHz": 2.36, "highest_NQR_line_MHz": 0.643}, "O6": {"Vzz_1e21_V_per_m2": -6.98, "asymmetry": 0.08, "isotope": "17O", "quadrupole_coupling_size_MHz": 4.32, "highest_NQR_line_MHz": 1.3}, "O7": {"Vzz_1e21_V_per_m2": 5.8, "asymmetry": 0.94, "isotope": "17O", "quadrupole_coupling_size_MHz": 3.59, "highest_NQR_line_MHz": 0.959}}}, "ground_state": {"method": "r²SCAN", "program": "dft", "energy_above_hull_meV_per_atom": 120, "magnetic_order": "none"}, "notes_on_the_results": {"notes": ["At Sn1, Sn2, Sn3, Sn4, Sn5, O1, O2, O3, O4, O5, O6 and O7, a coarser mesh of k-points may change the gradient by up to a quarter, or by 0.04 × 10²¹ V/m² where it is small.", "Where the asymmetry is near 1, Vzz's sign and axis say little."]}, "run_times": {"this_property": ["r²SCAN single point with electric field gradients, 2 runs (24 atoms): 26 s (324 k-points) and 48 s (576 k-points) on 16 vCPUs (AMD EPYC)."]}}